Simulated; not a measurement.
{"formula": "Tl2GeCl2F4", "space_group": "C2/m", "property": "band gap", "method": {"name": "HSE06, without phonons or spin–orbit coupling, but for the values that name the coupling", "program": "dft"}, "notes": ["HSE06's band edges were sought on its k-mesh, at points where the ground state's bands lie at or near their edges, and where its own levels pointed to a narrower gap. So a place that symmetry doesn't fix is usually taken from those bands, and is only rough.", "The change that spin–orbit coupling makes to the gap is from HSE06 made self-consistent with it.", "In our tests on five halides of Tl or Pb, HSE06's gap with the coupling was 0.4 to 1.0 eV narrower than the measured one.", "Coordinates of k are in the reciprocal axes of the conventional cell."], "structure": {"cell": {"a": 10.777, "b": 6.19, "c": 5.154, "beta": 94.98}, "sites": [["Tl", "4i", 0.3554, 0, 0.3108], ["Ge", "2a", 0, 0, 0], ["Cl", "4i", 0.1827, 0, 0.7952], ["F", "8j", 0.0641, 0.2074, 0.216]], "relaxed_in": "r²SCAN+rVV10", "starting_structure": "a calculated one from the Alexandria database"}, "values": {"band_gap_eV": 4.62, "gap_type": "indirect", "valence_top_at": "near k = (0.01, 0.53, −0.49)", "conduction_bottom_at": "zone-boundary point k = (0, 0, 0.5)", "least_direct_gap_eV": 5.17, "least_direct_gap_at": "near k = (0, 0.54, 0)", "band_gap_with_spin_orbit_eV": 4.53, "least_direct_gap_with_spin_orbit_eV": 4.91}, "ground_state": {"method": "r²SCAN+rVV10", "program": "dft", "energy_above_hull_meV_per_atom": 38, "band_gap_eV": 3.94, "band_gap_with_spin_orbit_eV": 3.86, "magnetic_order": "none"}, "notes_on_the_results": {"on_the_method": {"known_error": "In our tests on ten ionic halides to which it gave 4 to 6 eV, HSE06 was 1.1 to 2.6 eV narrower than the measured band gap."}}, "run_times": {"this_property": ["HSE06 single point with band energies, 2 runs (9 atoms, 30 k-points): 8 s (bands at 7 k-points) and 14 s (bands at 3 k-points) on 16 vCPUs.", "HSE06+SOC single point with band energies (9 atoms, 30 k-points, bands at 3 k-points): 2.6 min on 16 vCPUs (Intel Xeon).", "Together these used 47 vCPU-minutes."]}}